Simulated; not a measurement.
{"formula": "GdGaO3", "space_group": "R-3c", "property": "lattice thermal conductivity", "of": {"temperature_K": 300}, "method": {"name": "harmonic phonons by finite displacements in r²SCAN", "program": "Our DFT code for the forces and phonopy 4.13 for the interpolation, with our own scripts for the force constants and sums", "known_error": "In our tests of r²SCAN, 11 of 136 crystals with a measured structure had an imaginary mode, and in 7 crystals whose lowest mode was at 20i to 73i cm⁻¹, VASP's lay within 9 cm⁻¹ of it."}, "notes": ["The remaining notes are on the crystal's structure and ground state.", "The gap in r²SCAN is typically 20 to 30% too narrow, by our tests.", "r²SCAN can choose the wrong magnetic order, or give one to a crystal that really has none."], "caution": "The crystal's structure or ground state is in some doubt; see the notes after the results.", "structure": {"cell": {"a": 5.455, "c": 12.976}, "sites": [["Gd", "6a", 0, 0, 0.25], ["Ga", "6b", 0, 0, 0], ["O", "18e", 0.4154, 0, 0.25]], "relaxed_in": "r²SCAN", "starting_structure": "a calculated one from the Alexandria database"}, "values": {"conductivity_W_per_m_K": null}, "ground_state": {"method": "r²SCAN", "program": "our DFT code", "energy_above_hull_meV_per_atom": 63, "magnetic_order": "antiferromagnetic"}, "notes_on_the_results": {"notes": ["No conductivity was calculated, since the Boltzmann equation needs every phonon to be real.", "There are imaginary modes at 1 of the 4 wavevectors that were calculated. The lowest calculated mode is 35i cm⁻¹ at Γ. It has 53% of its kinetic energy on O, 36% on Gd and 10% on Ga, and moves the atoms mostly along c. O moves furthest. So the crystal would distort at 0 K, unless zero-point motion prevents it. Heat can make such a structure stable, which harmonic phonons can't show. The interpolation between the waves goes down to 52i cm⁻¹, which may be its own error.", "The remaining notes are on the crystal's structure and ground state.", "Another structure of this formula, one from the Materials Project in space group Pnma, lies 38 meV per atom below the crystal."]}, "run_times": {"this_property": ["Our DFT code, r²SCAN single point, 9 runs (10 atoms, 128 k-points, spin-polarised): 27 to 44 s each on 4 vCPUs (AMD EPYC), summing to 4.7 min.", "Our DFT code, r²SCAN single point, 21 runs (20 atoms, 64 k-points, spin-polarised): 14 to 37 s each on 16 vCPUs, summing to 7.1 min.", "Our DFT code, PBEsol single point, 2 runs (10 atoms, spin-polarised): 8 s (108 k-points) and 12 s (7×7×7 k-mesh) on 4 vCPUs (AMD EPYC).", "Our DFT code, PBEsol relaxation (10 atoms, 108 k-points, spin-polarised, 5 steps): 10 s on 4 vCPUs (AMD EPYC).", "Our DFT code, PBEsol single point with band energies, 2 runs (10 atoms, 7×7×7 k-mesh, spin-polarised): 16 s (bands at 8 k-points) and 20 s (bands at 67 k-points) on 4 vCPUs (AMD EPYC).", "Our DFT code, PBEsol DFPT permittivity and Born charges with their ground state (10 atoms, 108 k-points, further k-points of its own for the field's response, spin-polarised): 16 s on 16 vCPUs (AMD EPYC).", "phonopy, phonon spectrum and thermal properties from given force constants (10 atoms): 3 s on 4 vCPUs (AMD EPYC).", "phonopy, phonon density of states from given force constants (10 atoms): 2 s on 4 vCPUs (AMD EPYC).", "Together these used 2.4 vCPU-hours."]}}